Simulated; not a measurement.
{"material": "amorphous Si₇₀La₂₅Zr₅ oxide", "nominal_atomic_percent": {"La": 8.7, "O": 65.22, "Si": 24.35, "Zr": 1.74}, "how_its_cells_were_made": "The learned potential PET-MAD-S 1.6 cooled 6 melts of about 99 atoms (starting temperature 4000 to 4500 K) at 87 to 99 K/ps, with its pressure corrected to DFT's, to 45% of their starting temperature, and then to 300 K in a few ps. VASP, in r²SCAN+rVV10 without spin, then relaxed each glass's atoms and volume at 0 K. Springs kept the hot anions from pairing. So fast a quench leaves more disorder than a real glass has, and the composition may really crystallise or unmix.", "cell": "Number 1 of 6. One cell's values scatter about the glass's.", "atoms_in_the_cell": {"La": 8, "O": 64, "Si": 24, "Zr": 2}, "structure": {"method": "A learned potential's quench, last relaxed in r²SCAN+rVV10 by our DFT code.", "cubic_cell_side_angstrom": 11.259, "positions_angstrom": {"La": [[2.01, 0.94, 1.5], [5.25, 0.85, 9.88], [2.42, 5.75, 7.98], [7.18, 8.98, 1.2], [10.68, 3.89, 2.39], [6.5, 3.9, 2.29], [10.64, 3.94, 8.25], [4.57, 3.2, 5.72]], "O": [[1.89, 7.89, 8.17], [6.31, 1.97, 6.57], [10.5, 1.17, 0.96], [2.98, 5.09, 5.77], [0.68, 8.06, 2.65], [8.04, 4.04, 6.96], [3.08, 1.38, 7.81], [8.67, 5.9, 5.28], [10.21, 10.73, 10.28], [2.21, 5.27, 3.23], [9.86, 9.06, 1.18], [0.45, 5.7, 9.49], [3.46, 9.23, 3.88], [1.77, 3.49, 8.58], [6.93, 4.27, 11.16], [1.34, 10.27, 9.22], [6.36, 0.15, 3.04], [5.64, 10.75, 0.49], [8.65, 4.88, 1.99], [0.65, 7.88, 11.19], [4.1, 4.98, 1.4], [1.38, 0.64, 6.01], [1.97, 5.79, 0.39], [8.13, 10.67, 6.47], [2.89, 1.56, 10.35], [4.7, 7.23, 8.13], [3.97, 0.24, 2.44], [5.72, 8.73, 3.03], [10.45, 10.82, 7.71], [3.7, 9.28, 9.53], [4.05, 6.75, 10.52], [0.58, 10.27, 1.05], [10.86, 4.86, 4.29], [10.94, 5.58, 6.77], [4.75, 4.61, 7.95], [6.12, 8.38, 10.08], [0.58, 9.79, 4.65], [0.5, 1.4, 9.07], [6.92, 6.17, 8.9], [8.6, 7.6, 10.28], [10.55, 7.5, 4.85], [7.02, 6.77, 1.16], [8.62, 11.06, 1.18], [0.77, 0.95, 3.44], [7.49, 8.57, 7.86], [4.13, 3.38, 3.4], [3.64, 7.62, 1.66], [5.57, 1.98, 1.07], [8.18, 1.88, 11.04], [8.98, 1.73, 7.37], [8.56, 2.36, 2.4], [6.65, 4.12, 4.67], [5.84, 9.7, 5.94], [6.31, 6.01, 6.37], [10.18, 0.53, 5.29], [7.04, 2.66, 8.97], [3.96, 0.67, 5.43], [1.82, 7.32, 4.91], [10.6, 5.73, 0.64], [6.22, 10.83, 8.37], [4.22, 6.68, 4.04], [1.94, 3.23, 1.74], [9.12, 4.14, 9.98], [2.96, 10.1, 7.14]], "Si": [[2.41, 9.33, 8.47], [2.86, 0.33, 6.56], [4.63, 7.96, 9.61], [2.78, 6.08, 4.52], [5.42, 0.53, 1.76], [0.55, 6.26, 10.98], [2.08, 1.98, 9.02], [7.44, 5.02, 5.74], [5.68, 5.9, 7.85], [0.61, 8.22, 4.29], [8.86, 1.42, 1.19], [7.53, 2.53, 7.39], [9.43, 0.28, 6.69], [10.21, 10.71, 0.66], [6.85, 9.95, 7.18], [10.31, 5.95, 5.33], [11.22, 11.09, 9.08], [4.25, 8.04, 3.14], [0.19, 8.67, 1.26], [7.41, 7.72, 9.22], [0.42, 0.15, 4.76], [7.81, 3.26, 10.29], [3.46, 6.32, 0.71], [3.08, 4.12, 2.43]], "Zr": [[5.01, 10.47, 4.29], [8.45, 5.79, 0.26]]}}, "density": {"method": "The volume that VASP's r²SCAN+rVV10 gave after the learned potential's quench.", "known_error": "It was 4% from the measured density (root mean square) in 45 oxide glasses and dense films.", "g_per_cm3": 3.48}, "thermal_conductivity": {"method": "Calculated by the harmonic theory of Allen and Feldman, in r²SCAN+rVV10 without spin, by our plane-wave PAW DFT code. That relaxed the cell's atoms again at its volume, to 0.003 eV/Å, and found its force constants by perturbation theory, at 500 eV and Γ. They were interpolated to 4×4×4 wavevectors, with the long-ranged forces of the Born charges. A mode's diffusivity sums its couplings to the others by the heat flux, and we gave that sum's delta function a Gaussian's standard deviation of 1.4 meV, which is four spacings of the lower half of the modes. The modes have Bose–Einstein statistics, and the structure is frozen at every temperature. Anharmonicity, the long free paths of sound waves, any electrons' heat and a film's interfaces are left out.", "known_error": "It usually reads low, and it failed its check on films. For about 55 bulk oxide glasses at room temperature, it gave a median 0.8 of the measured value, and 0.65 to 1.1 for eight in ten. About a quarter of those were measured as diffusivities, which we multiplied by our own heat capacities. For 19 oxide and nitride films the median was 0.8 too, but that range was 0.5 to 1.6, and it predicted the changes between one laboratory's films no better than assuming none. In–Zn and In–Ga–Zn oxides read 0.45 to 0.75, and no oxide of Hf or Zr could be checked. Other temperatures are nearly unchecked, and the cold values can be much lower still, as Si₃N₄'s was at 100 K.", "cautions": ["Some of these results are doubtful; see the notes after them."], "at_300_k_w_per_m_k": 0.648, "along_x_y_and_z_at_300_k_w_per_m_k": [0.614, 0.696, 0.636], "by_temperature_w_per_m_k": {"100 K": 0.36, "150 K": 0.47, "200 K": 0.548, "250 K": 0.605, "300 K": 0.648, "400 K": 0.71, "500 K": 0.749, "600 K": 0.775}, "notes_on_the_results": {"cautions": ["In this cell, some interpolated modes away from Γ are imaginary, and are left out."]}}, "dielectric_response": {"method": "Perturbation theory in r²SCAN+rVV10 by our DFT code, on a shifted 2×2×2 mesh, with the ions' part from the harmonic modes at Γ. One soft mode can dominate that part in a cell.", "known_error": "These weren't themselves checked against measurements. In 356 oxide cells both constants were a median 2% above those of a method in VASP, whose static constant erred by about 25% against measured oxides. That one was 1.6 to 1.8 times too high for five of nine films with much La or Zr, and only 0.4 to 0.6 of the four highest measured constants, those of Nb₂O₅, SrTa₂O₆, LaLuO₃ and a bismuth borate.", "electronic_dielectric_constant": 2.74, "static_dielectric_constant": 8.88, "mean_born_charges_e": {"La": 3.93, "O": -1.85, "Si": 3.25, "Zr": 4.39}}, "run_times": ["r²SCAN+rVV10 relaxation, perturbation theory with a field and Allen–Feldman sums in our DFT code (98 atoms): 484 s on 16 vCPUs (AMD EPYC)."]}